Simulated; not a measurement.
{"material": "amorphous SiO₂/largely crystalline HfO₂ with an oxide layer of 75% Y and 25% Sc", "family": "dipole layers between amorphous silica and largely crystalline hafnia", "design": {"dopant": "Y", "codopant": "Sc", "share": 25}, "added_cations_1e14_per_cm2": {"Sc": 1.81, "Y": 5.44}, "method": "Learned potentials made this structure. NEP89 quenched the two films, and PET-MAD relaxed them, and then, with every mass set to 25 u, melted the middle of the stack at 5000 K, held it at 3200 K for 4.5 ps, cooled it to 1400 K in 9 ps and then to 100 K, and relaxed it. r²SCAN at 500 eV (PAW, Γ point, dipole correction) then relaxed it for up to 12 steps, towards 0.12 eV/Å. Atoms tagged 0 stayed where the potentials put them, and those tagged 2 moved as one body. The undoped stacks' and crystalline oxides' values were calculated beforehand in the DFT code, with the same PAW files. A threshold shift is the vacuum step of a blank, which is the same stack with a layer of HfO₂, less this stack's.", "check_against_measurements": "This method missed its check: for six elements, differences between mean shifts were 0.32 V off, where 0.25 was allowed and predicting no change gives 0.44. That supports a large change's direction, and not its size. The other quantities are unchecked. Measured with Sc alone, in other stacks: −0.05 V for a whole film of its oxide, with fixed charge taken out (Adachi et al., ECS Transactions 11(4), 157, 2007). Measured with Y alone, in other stacks: −0.14 V for 0.1 nm of its oxide, and −0.22 V for 0.7 nm (Zheng et al., IEEE Transactions on Electron Devices, 2022).", "limits": "There is no silicon channel, gate metal or fixed charge, and the layer was put at the interface by hand. The potentials have no explicit long-range electrostatics. PET-MAD's energies favour large dipoles more than r²SCAN's do, so it probably exaggerates differences between layers. The slab's free faces can set its gap. The melt's height is fixed by an assumed volume for each oxide, which the added thickness mostly repeats.", "note": "This is one small glass. Its step scatters from glass to glass by 0.6 to 1.2 V, depending on the layer, so only the mean of many is a prediction. A state's shares are as the DFT code divides it among the atoms, and another division would give other shares.", "zero_of_the_shifts": "The blank only adds HfO₂ to HfO₂, which should shift nothing, yet its vacuum step lies 0.26 ± 0.05 V from that of the stack with no layer, for an unknown cause. So the zero of these shifts is unsure by about that much, and those from the blank were mostly more negative than the measured ones.", "threshold_shift_of_all_cells_V": {"mean": -0.371, "standard_error": 0.071, "cells": 128, "mean_from_the_stack_with_no_layer": -0.106}, "r2SCAN": {"vacuum_step_hafnia_less_silica_eV": -0.195, "slab_gap_eV": 4.221, "highest_filled_state_shares": {"O": 0.96, "Si": 0.0, "Hf": 0.04, "Y": 0.0, "Sc": 0.0}, "lowest_empty_state_shares": {"O": 0.56, "Si": 0.1, "Hf": 0.09, "Y": 0.06, "Sc": 0.18}, "threshold_shift_V": -0.859, "largest_force_left_eV_per_angstrom": 0.098, "dopants": {"Sc": {"effective_coordination_number": 4.93, "oxygen_bond_angstrom": 2.051, "share_of_its_oxygens_on_Si": 0.2, "share_of_its_oxygens_on_Hf": 0.8}, "Y": {"effective_coordination_number": 5.16, "oxygen_bond_angstrom": 2.256, "share_of_its_oxygens_on_Si": 0.38, "share_of_its_oxygens_on_Hf": 0.71}}, "Si_O_Si_bridges": 43, "oxygens_on_one_Si": 10, "O_O_bonds": 0}, "structure_from_the_learned_potentials": {"cell_angstrom": [10.5, 10.5, 29.0], "elements": "O Si O O O Si Si Si Si O O Si O O Si O O Si O O O Si O O O O O Si Si Si O O O O O Si O Si O Si O O O Si Si O O O Si Si O O Si O Si O O O O O O Si O O Si O O O O O O Si Hf O O Hf O Hf O Hf O O Hf O Hf O O O O O Hf Hf Hf O O Hf O O O Hf O Hf O Hf O O O O Hf Hf Hf Hf O Hf O O O Hf O O O O O Hf O Hf O O O O Hf O O O O Hf O O O O O Hf O O O O Y O O Y Y Y O O Sc O Y O O O O Sc Y O", "tags": "00010110100001111010110111100011010001011100000110011110100001100101011122221121112222111111222122112222111122111222211221212211111221112122221111111111111111111111", "positions_angstrom": [[9.705, 2.914, 5.352], [5.353, 4.503, 6.763], [2.316, 9.972, 5.877], [6.206, 3.615, 10.673], [0.91, 6.389, 7.692], [9.204, 7.807, 12.173], [6.402, 9.664, 10.982], [0.956, 6.766, 6.093], [1.66, 7.142, 11.689], [6.154, 0.969, 7.958], [7.594, 1.298, 5.79], [10.492, 2.656, 8.502], [0.578, 3.699, 7.407], [6.407, 6.237, 10.049], [4.856, 2.672, 11.1], [1.548, 7.278, 10.083], [1.643, 10.162, 10.669], [9.18, 1.547, 6.129], [5.102, 10.038, 10.144], [6.654, 5.392, 6.383], [1.166, 3.314, 11.6], [2.222, 9.895, 12.221], [1.204, 1.643, 8.88], [1.121, 10.024, 13.428], [5.192, 6.44, 14.959], [5.355, 2.068, 12.491], [9.094, 4.208, 12.179], [7.882, 5.614, 7.389], [3.874, 9.891, 6.413], [2.011, 6.292, 8.878], [0.224, 7.258, 12.428], [7.229, 8.829, 9.859], [5.508, 2.968, 6.246], [2.221, 5.687, 12.083], [10.183, 0.298, 5.779], [0.75, 9.684, 6.342], [4.953, 0.424, 5.711], [7.608, 7.295, 9.658], [9.308, 1.839, 7.727], [2.294, 4.373, 11.141], [9.232, 9.449, 12.088], [3.713, 3.743, 11.409], [0.666, 5.363, 5.27], [6.073, 1.426, 6.393], [3.725, 6.947, 6.576], [9.153, 5.271, 6.544], [5.13, 4.514, 8.384], [2.126, 4.827, 9.582], [10.072, 3.219, 11.422], [10.303, 4.247, 6.086], [4.221, 5.457, 6.118], [9.817, 3.258, 9.83], [0.825, 0.102, 9.33], [7.391, 0.515, 11.179], [6.321, 4.712, 9.478], [3.804, 10.355, 7.977], [9.558, 1.657, 11.972], [2.442, 7.147, 5.64], [4.506, 8.368, 6.338], [0.769, 9.697, 7.975], [0.193, 8.203, 5.876], [6.459, 5.473, 15.247], [7.74, 6.294, 15.858], [7.91, 7.113, 8.039], [4.909, 0.551, 8.927], [2.662, 8.273, 12.261], [7.689, 4.542, 8.61], [4.443, 1.886, 9.748], [3.37, 6.848, 8.172], [6.082, 8.9, 12.321], [8.804, 7.106, 10.749], [9.002, 0.266, 11.197], [0.969, 6.668, 23.291], [0.961, 2.665, 21.723], [0.969, 5.191, 21.907], [4.467, 1.414, 23.304], [9.694, 3.731, 20.061], [8.368, 8.244, 15.552], [2.719, 5.517, 23.723], [1.187, 2.358, 19.693], [5.864, 1.533, 19.569], [6.355, 8.741, 15.355], [6.216, 4.077, 22.197], [6.219, 0.265, 23.73], [0.965, 1.41, 23.303], [7.965, 10.444, 21.909], [2.483, 4.666, 16.243], [6.196, 4.359, 16.426], [4.489, 4.704, 18.45], [3.034, 1.491, 19.389], [2.597, 5.299, 18.052], [4.513, 10.418, 19.527], [7.968, 6.666, 23.294], [4.464, 7.914, 21.716], [0.967, 10.446, 21.902], [7.186, 2.367, 16.296], [2.716, 2.707, 23.678], [7.962, 2.667, 21.718], [6.386, 3.996, 20.046], [9.651, 0.118, 17.589], [6.22, 7.956, 23.671], [7.966, 1.415, 23.302], [4.468, 10.442, 21.915], [2.717, 4.075, 22.202], [0.813, 6.187, 18.756], [3.655, 8.991, 15.099], [8.115, 1.953, 14.59], [9.933, 1.277, 19.318], [6.217, 9.328, 22.199], [9.716, 9.331, 22.188], [4.742, 8.124, 16.828], [1.069, 3.276, 16.02], [10.247, 1.688, 16.52], [4.468, 6.661, 23.299], [2.711, 7.959, 23.669], [9.71, 2.711, 23.68], [7.963, 7.916, 21.709], [9.784, 4.918, 18.404], [7.108, 4.645, 14.021], [9.718, 5.522, 23.721], [4.466, 5.19, 21.908], [4.575, 9.827, 17.691], [9.718, 7.962, 23.659], [6.462, 5.186, 18.347], [4.464, 2.663, 21.718], [2.716, 9.328, 22.194], [1.061, 3.583, 18.135], [7.782, 1.103, 17.773], [9.577, 8.997, 19.937], [2.869, 9.341, 20.098], [7.806, 8.156, 19.388], [9.718, 0.267, 23.719], [6.217, 5.515, 23.722], [3.062, 7.223, 17.52], [0.854, 9.495, 17.54], [7.879, 2.284, 19.553], [2.712, 0.265, 23.722], [6.032, 7.163, 18.103], [7.967, 5.194, 21.906], [0.969, 7.916, 21.705], [6.214, 2.708, 23.673], [9.715, 4.079, 22.203], [6.24, 9.287, 20.05], [10.254, 7.271, 15.392], [7.941, 3.64, 18.048], [5.5, 1.711, 15.779], [7.345, 2.888, 12.804], [9.754, 0.137, 9.808], [3.506, 0.231, 12.578], [9.471, 5.362, 14.416], [1.146, 8.281, 19.344], [10.307, 1.183, 14.31], [9.934, 4.629, 16.448], [2.593, 3.982, 20.092], [4.442, 3.055, 19.698], [2.043, 1.662, 15.201], [1.237, 8.765, 15.499], [8.377, 8.827, 17.548], [9.622, 9.876, 15.451], [0.158, 3.453, 14.262], [8.382, 7.398, 13.479], [5.121, 8.198, 13.879], [3.917, 0.894, 14.596], [8.257, 6.178, 19.018]]}, "structure_after_r2SCAN": {"cell_angstrom": [10.5, 10.5, 29.0], "elements": "O Si O O O Si Si Si Si O O Si O O Si O O Si O O O Si O O O O O Si Si Si O O O O O Si O Si O Si O O O Si Si O O O Si Si O O Si O Si O O O O O O Si O O Si O O O O O O Si Hf O O Hf O Hf O Hf O O Hf O Hf O O O O O Hf Hf Hf O O Hf O O O Hf O Hf O Hf O O O O Hf Hf Hf Hf O Hf O O O Hf O O O O O Hf O Hf O O O O Hf O O O O Hf O O O O O Hf O O O O Y O O Y Y Y O O Sc O Y O O O O Sc Y O", "tags": "00010110100001111010110111100011010001011100000110011110100001100101011122221121112222111111222122112222111122111222211221212211111221112122221111111111111111111111", "positions_angstrom": [[9.705, 2.914, 5.352], [5.353, 4.503, 6.763], [2.316, 9.972, 5.877], [6.229, 3.604, 10.647], [0.91, 6.389, 7.692], [9.227, 7.83, 12.133], [6.434, 9.681, 10.941], [0.956, 6.766, 6.093], [1.679, 7.143, 11.665], [6.154, 0.969, 7.958], [7.594, 1.298, 5.79], [10.492, 2.656, 8.502], [0.578, 3.699, 7.407], [6.418, 6.245, 10.047], [4.88, 2.676, 11.09], [1.535, 7.276, 10.065], [1.689, 10.146, 10.619], [9.18, 1.547, 6.129], [5.116, 10.025, 10.122], [6.654, 5.392, 6.383], [1.225, 3.262, 11.52], [2.308, 9.887, 12.149], [1.204, 1.643, 8.88], [1.212, 10.028, 13.344], [5.257, 6.424, 14.881], [5.397, 2.078, 12.475], [9.149, 4.231, 12.127], [7.882, 5.614, 7.389], [3.874, 9.891, 6.413], [2.011, 6.292, 8.878], [0.251, 7.297, 12.4], [7.246, 8.845, 9.812], [5.508, 2.968, 6.246], [2.204, 5.674, 12.057], [10.183, 0.298, 5.779], [0.75, 9.684, 6.342], [4.953, 0.424, 5.711], [7.618, 7.307, 9.648], [9.308, 1.839, 7.727], [2.326, 4.364, 11.114], [9.257, 9.469, 12.056], [3.767, 3.783, 11.382], [0.666, 5.363, 5.27], [6.073, 1.426, 6.393], [3.725, 6.947, 6.576], [9.153, 5.271, 6.544], [5.13, 4.514, 8.384], [2.153, 4.827, 9.558], [10.12, 3.218, 11.4], [10.303, 4.247, 6.086], [4.221, 5.457, 6.118], [9.829, 3.286, 9.811], [0.841, 0.102, 9.319], [7.413, 0.538, 11.127], [6.326, 4.719, 9.475], [3.804, 10.355, 7.977], [9.592, 1.664, 11.922], [2.442, 7.147, 5.64], [4.506, 8.368, 6.338], [0.769, 9.697, 7.975], [0.193, 8.203, 5.876], [6.535, 5.469, 15.137], [7.791, 6.29, 15.814], [7.91, 7.113, 8.039], [4.909, 0.551, 8.927], [2.717, 8.255, 12.197], [7.689, 4.542, 8.61], [4.446, 1.882, 9.749], [3.37, 6.848, 8.172], [6.162, 8.908, 12.275], [8.836, 7.126, 10.71], [9.021, 0.282, 11.166], [1.184, 6.77, 23.094], [1.175, 2.768, 21.526], [1.183, 5.293, 21.71], [4.682, 1.516, 23.106], [9.89, 3.81, 19.878], [8.468, 8.267, 15.468], [2.933, 5.619, 23.526], [1.389, 2.435, 19.514], [6.061, 1.652, 19.36], [6.438, 8.735, 15.257], [6.431, 4.179, 22.0], [6.433, 0.368, 23.533], [1.18, 1.513, 23.106], [8.179, 10.546, 21.712], [2.65, 4.744, 16.078], [6.294, 4.325, 16.282], [4.676, 4.814, 18.274], [3.237, 1.598, 19.193], [2.762, 5.34, 17.907], [4.718, 10.524, 19.351], [8.182, 6.769, 23.097], [4.678, 8.017, 21.519], [1.182, 10.548, 21.705], [7.317, 2.383, 16.202], [2.93, 2.81, 23.48], [8.177, 2.769, 21.52], [6.592, 4.106, 19.856], [9.824, 0.14, 17.482], [6.434, 8.059, 23.474], [8.181, 1.517, 23.104], [4.682, 10.544, 21.717], [2.932, 4.177, 22.004], [0.976, 6.243, 18.594], [3.748, 8.969, 14.991], [8.271, 2.024, 14.509], [10.14, 1.353, 19.164], [6.431, 9.431, 22.002], [9.931, 9.434, 21.99], [4.873, 8.171, 16.749], [1.243, 3.344, 15.847], [10.474, 1.703, 16.408], [4.682, 6.764, 23.101], [2.925, 8.062, 23.471], [9.924, 2.813, 23.482], [8.177, 8.019, 21.512], [9.962, 4.99, 18.233], [7.179, 4.703, 13.875], [9.933, 5.624, 23.524], [4.681, 5.293, 21.711], [4.737, 9.909, 17.522], [9.932, 8.064, 23.461], [6.652, 5.269, 18.152], [4.678, 2.765, 21.521], [2.93, 9.43, 21.996], [1.244, 3.656, 17.954], [7.976, 1.136, 17.645], [9.782, 9.092, 19.723], [3.076, 9.449, 19.907], [7.989, 8.21, 19.257], [9.933, 0.369, 23.522], [6.432, 5.617, 23.525], [3.187, 7.3, 17.454], [1.021, 9.515, 17.358], [8.093, 2.373, 19.393], [2.927, 0.367, 23.525], [6.18, 7.249, 18.018], [8.181, 5.296, 21.709], [1.184, 8.018, 21.508], [6.428, 2.81, 23.475], [9.93, 4.181, 22.005], [6.444, 9.402, 19.863], [10.312, 7.281, 15.283], [8.126, 3.696, 17.863], [5.661, 1.696, 15.626], [7.398, 2.895, 12.758], [9.77, 0.14, 9.78], [3.602, 0.214, 12.469], [9.535, 5.363, 14.306], [1.38, 8.326, 19.162], [10.443, 1.214, 14.242], [10.086, 4.658, 16.281], [2.784, 4.08, 19.887], [4.646, 3.159, 19.504], [2.204, 1.733, 15.023], [1.346, 8.736, 15.362], [8.519, 8.872, 17.419], [9.709, 9.9, 15.329], [0.282, 3.478, 14.108], [8.4, 7.399, 13.418], [5.197, 8.157, 13.81], [4.05, 0.88, 14.499], [8.446, 6.248, 18.84]]}, "run_times": ["melt and quench of 2 cells with the learned potential PET-MAD, 64 runs (164 atoms): 2,374 to 6,176 s each on 4 vCPUs (AMD EPYC, Intel Xeon).", "r²SCAN relaxation, 128 runs (164 atoms): 116 to 1,543 s each on 16 vCPUs (AMD EPYC, Intel Xeon).", "HSE06 single point, 4 runs (164 atoms): 417 to 856 s each on 16 vCPUs (AMD EPYC, Intel Xeon)."]}